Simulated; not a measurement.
{"formula": "Li3Ge2Cl7", "space_group": "Cmc2_1", "property": "band gap", "method": {"name": "HSE06, without phonons or spin–orbit coupling, but for the values that name the coupling", "program": "dft"}, "notes": ["HSE06's band edges were sought on its k-mesh, at points where the ground state's bands lie at or near their edges, and where its own levels pointed to a narrower gap. So a place that symmetry doesn't fix is usually taken from those bands, and is only rough.", "Coordinates of k are in the reciprocal axes of the conventional cell."], "structure": {"cell": {"a": 22.803, "b": 6.61, "c": 7.16}, "sites": [["Li", "4a", 0, 0.2109, 0], ["Li", "8b", 0.1957, 0.2985, 0.0395], ["Ge", "8b", 0.1059, 0.2443, 0.497], ["Cl", "4a", 0, 0.0888, 0.689], ["Cl", "8b", 0.0837, 0.4166, 0.1089], ["Cl", "8b", 0.1537, 0.1075, 0.7637], ["Cl", "8b", 0.2066, 0.3688, 0.4004]], "relaxed_in": "r²SCAN", "starting_structure": "a calculated one from the Alexandria database"}, "values": {"band_gap_eV": 4.36, "gap_type": "indirect", "valence_top_at": "Γ", "conduction_bottom_at": "near k = (1, 0.27, 0.2)", "least_direct_gap_eV": 4.47, "least_direct_gap_at": "near k = (0, 0.09, 0)", "band_gap_with_spin_orbit_eV": 4.33}, "ground_state": {"method": "r²SCAN", "program": "dft", "energy_above_hull_meV_per_atom": 58, "band_gap_eV": 3.8, "magnetic_order": "none"}, "notes_on_the_results": {"notes": ["The gap with spin–orbit coupling is HSE06's, less the 0.03 eV that the coupling takes from the gap in r²SCAN on this structure."], "on_the_method": {"known_error": "In our tests on ten ionic halides to which it gave 4 to 6 eV, HSE06 was 1.1 to 2.6 eV narrower than the measured band gap."}}, "run_times": {"this_property": ["HSE06 single point with band energies (24 atoms, 15 k-points, bands at 7 k-points): 65 s on 16 vCPUs (Intel Xeon).", "r²SCAN+SOC single point with band energies (24 atoms, 20 k-points, with a search for the band edges over many further k-points): 2.4 min on 16 vCPUs (Intel Xeon).", "Together these used 55 vCPU-minutes.", "Of these, the runs added for a study of the band edges with spin–orbit coupling (methods run: r²SCAN+SOC) used 38 vCPU-minutes.", "A calculation may also rest on runs that weren't added for it."]}}